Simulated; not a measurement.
{"formula": "Tb2S3", "space_group": "Pnma", "property": "point defect", "of": {"defect": "F on S's site", "site": ["S", "4c", 0.2724, 0.25, 0.1961]}, "method": {"name": "DD-RSH-CAM supercell at one k-point, with the atoms held where r²SCAN left them after a search in PBEsol, and corrected for its size", "program": "VASP 6.6.1, with our DFT code for the band gap and the permittivities, and pydefect 0.10.1 for the correction", "known_error": "Seventeen donors' levels were 0.19 eV from measured ones on average, but the six deeper than 0.1 eV were 0.4 off and the worst 1.7."}, "notes": ["Charges from +1 to −1 were calculated, in a supercell of 60 atoms whose images lie 10.5 Å apart. There, at one mean-value k-point, away from Γ, VASP relaxed twelve defect structures with PBEsol, and then, with r²SCAN, the best at each charge that the defect held. A relaxation stops, often at its first step in the second functional, once it is predicted to gain under 4 meV more in the first or 8 meV in the second, and that gain is counted. One that runs out of steps may have up to 50 meV left. The size correction (after Kumagai and Oba) uses a static permittivity of 16.9 to 18.4 by axis. Of three sites it is on the one that is lowest at a charge of +1, by 0.12 and 0.67 eV in PBEsol. Its other charges were started only there, and on another site its levels may differ.", "VASP then ran DD-RSH-CAM on two of the defect's structures and on the perfect cell, with the atoms held. Those are the states that were stable in r²SCAN or might become so, and the hybrid hasn't tested any other charge. The valence-band top is the perfect cell's highest level, moved by r²SCAN's step from its k-point to the true top, and the gap of 1.5 eV is DD-RSH-CAM's by our DFT code. The 4f electrons of Tb are held in the core, so any band edge, level or trapping that they would bring is left out. DD-RSH-CAM's share of exact exchange falls from 100% at short range to 14% at long range, which is the inverse of the crystal's electronic permittivity, and is half way between at 0.4 Å.", "Only the nearest neighbours are listed, so longer bonds may be left out.", "A shallow level's depth isn't the hybrid's own, since the model takes its mass and permittivity from the study in r²SCAN.", "The remaining notes are on the crystal's structure and ground state.", "Tb is calculated as trivalent, with its 4f electrons held in the core, so their moment and levels are left out. Its PAW file is pslibrary's, regenerated with an added f projector that was set by agreement with VASP."], "caution": "Some of these results are doubtful; see the notes after them.", "values": {"host_band_gap_eV": 1.49, "stable_charges": [1, 0], "transition_levels": [{"charges": "+1/0", "above_valence_band_eV": 1.47, "below_conduction_band_eV": 0.02, "kind": "shallow donor"}]}, "structure": {"cell": {"a": 10.676, "b": 3.886, "c": 10.503}, "sites": [["Tb", "4c", 0.01, 0.25, 0.1866], ["Tb", "4c", 0.1919, 0.25, 0.504], ["S", "4c", 0.1193, 0.25, 0.9444], ["S", "4c", 0.2724, 0.25, 0.1961], ["S", "4c", 0.454, 0.25, 0.8731]], "relaxed_in": "r²SCAN", "starting_structure": "a calculated one from the Materials Project"}, "ground_state": {"method": "r²SCAN", "program": "our DFT code", "energy_above_hull_meV_per_atom": 0, "magnetic_order_without_4f_moments": "none"}, "notes_on_the_results": {"notes": ["As the Fermi level rises through the gap, the defect's charge goes from +1 to 0. (+1/0) is shallow: no deeper state of its electron was found, and a hydrogen-like model with a calculated band mass of 0.45 free-electron masses binds it by roughly 0.02 eV. No negative state was found to be stable in the gap.", "Counting from the valence-band top, the study from r²SCAN's energies, in HSE06's gap of 1.3 eV, has (+1/0) shallow, about 0.02 eV from the conduction-band bottom by a hydrogen-like model.", "At a charge of +1, it has 3 Tb at 2.42 to 2.47 Å and 1 S at 2.96 Å, where S had 5 Tb at 2.80 to 3.35 Å and 1 S at 3.11 Å (of which 2 Tb are now 3.79 to 4.22 Å away), and lies 0.8 Å off the site.", "In DD-RSH-CAM some of the charge is in a band at a charge of 0, so that state is left out.", "At a charge of −1 the extra electrons spread widely from each of the search's usual starting structures that settled in PBEsol, whose conduction band lies too low. So four distorted starting structures were relaxed again at a k-point where that band lies 0.85 eV higher. None gave a settled structure with those electrons localised in the gap. A DX centre isn't ruled out.", "These further numbers aren't settled. A state at a charge of 0 isn't counted, since some of the charge is in a band. If it is counted, then by DD-RSH-CAM's own states, at +1 and 0, (+1/0) lies 0.16 eV inside the conduction band. The energy of so spread an electron depends on the cell. At its one k-point, the perfect crystal's lowest empty level lies 0.43 eV above the conduction-band bottom, and the electron gains up to 0.23 eV by exchange with itself.", "The remaining notes are on the crystal's structure and ground state.", "At its size, the gap in r²SCAN is typically 20 to 40% too narrow, by our tests, and can be under half the real one."]}, "run_times": {"this_property": ["Our DFT code, r²SCAN DFPT permittivity and Born charges with their ground state (20 atoms, 72 k-points, 432-point k-mesh for the field's response in a reduced basis): 5.8 min on 16 vCPUs (AMD EPYC).", "Our DFT code, RPA@r²SCAN dielectric matrix at one q-point with its ground state (20 atoms, 2 k-points, 1,818 empty bands, 150 eV screening cutoff): 2.0 min on 16 vCPUs (Intel Xeon).", "Our DFT code, DD-RSH-CAM single point (20 atoms, 32 k-points): 2.7 min on 32 vCPUs (Intel Xeon).", "Our DFT code, r²SCAN single point (20 atoms, 24 k-points): 10 s on 4 vCPUs (AMD EPYC).", "Our DFT code, HSE06 single point (20 atoms, 32 k-points): 84 s on 32 vCPUs (AMD EPYC).", "Our DFT code, r²SCAN single point with band energies (20 atoms, 48 k-points, bands at 4 k-points): 20 s on 4 vCPUs (AMD EPYC).", "Our DFT code, r²SCAN DFPT Γ-point phonons, permittivity and Born charges with their ground state (20 atoms, 72 k-points, 432-point k-mesh for the field's response in a reduced basis): 13 min on 16 vCPUs (AMD EPYC).", "pydefect, finite-size charge corrections, 12 runs: 2 to 4 s each on 4 vCPUs, summing to 36 s.", "Its runs, timed or not, include those on the perfect crystal, and the semilocal search for the defect's structures."]}}